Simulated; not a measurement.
{"formula": "NaCrSi2O6", "space_group": "C2/c", "property": "relaxed structure and ground state", "method": {"name": "revPBE", "program": "dft", "in_general": "The crystal is relaxed with density functional theory in a plane-wave PAW code, using revPBE, a GGA functional, with spin. DFT starts from a learned potential's guess (PET-MAD or PET-OMat) where that lies near the starting structure, and from the starting structure too where the guess goes far. A few collinear magnetic orders are tried wherever a moment survives, and the relaxation keeps the starting symmetry unless such an order lowers it. All this is at 0 K, for perfectly ordered crystals, without zero-point energy, spin–orbit coupling, a Hubbard U or long-range dispersion forces."}, "structure": {"cell": {"a": 9.799, "b": 8.87, "c": 5.37, "beta": 107.72}, "sites": [["Na", "4e", 0, 0.2014, 0.25], ["Cr", "4e", 0, 0.5942, 0.25], ["Si", "8f", 0.2086, 0.091, 0.7696], ["O", "8f", 0.1138, 0.4207, 0.1356], ["O", "8f", 0.1387, 0.2568, 0.7006], ["O", "8f", 0.1491, 0.0071, 0.9921]], "relaxed_in": "revPBE", "starting_structure": "a measured one from the Crystallography Open Database", "before_relaxation": {"space_group": "C2/c", "cell": {"a": 9.572, "b": 8.709, "c": 5.268, "beta": 107.5}, "sites": [["Na", "4e", 0, 0.2001, 0.25], ["Cr", "4e", 0, 0.5923, 0.25], ["Si", "8f", 0.2074, 0.0918, 0.7657], ["O", "8f", 0.1137, 0.4216, 0.1366], ["O", "8f", 0.1395, 0.2589, 0.6967], ["O", "8f", 0.1471, 0.0095, 0.9908]]}}, "values": {"volume_Å3_per_atom": 11.12, "density_g_per_cm3": 3.39, "formation_energy_eV_per_atom": -2.308, "band_gap_eV": 2.07, "least_direct_gap_eV": 2.07, "magnetic_order": "antiferromagnetic", "net_spin_moment_μB_per_formula_unit": 0.0, "largest_atomic_spin_moment_μB": 2.39}, "measured": ["Measured at an unlisted temperature: a = 9.572 Å, b = 8.709 Å, c = 5.268 Å and β = 107.50° (Origlieri et al., American Mineralogist 88, 1025, 2003; COD 9003044). The relaxed volume is 6.2% larger. In the measured cell, the relaxed fractional coordinates put every atom within 0.03 Å of its measured place."], "notes_on_the_results": {"notes": ["Relaxed NaCrSi₂O₆: space group C2/c, 20 atoms in the primitive cell, 11.12 Å³ per atom, 3.39 g/cm³", "Neighbours: Na has 8 O (6 at 2.41 to 2.47 and 2 at 2.87 Å). Cr has 6 O (2 at 1.97, 2 at 2.04 and 2 at 2.10 Å) [CrO₆ octahedron, angles 80 to 96°]. Si has 4 O (1 at 1.62, 2 at 1.66 and 1 at 1.67 Å) [SiO₄ tetrahedron, angles 105 to 117°]. O1 has 1 Si at 1.66 Å, 2 Cr at 2.04 and 2.10 Å and 1 Na at 2.41 Å. O2 has 1 Si at 1.62 Å, 1 Cr at 1.97 Å (Si–O–Cr 147°) and 1 Na at 2.44 Å. O3 has 2 Si at 1.66 and 1.67 Å (141° apart) and 2 Na at 2.47 and 2.87 Å. The shortest Na–Si distance is 3.07 Å, Si–Si 3.13 Å, Cr–Cr 3.16 Å, Cr–Si 3.21 Å and Na–Cr 3.24 Å.", "Formation energy: −2.308 eV per atom, from bcc Na (space group Im-3m), antiferromagnetic bcc Cr (space group Im-3m), Si (space group Fd-3m) and O₂ molecules.", "Magnetism: undecided, since the lowest states are too close to rank with confidence. One has a net moment of 3.0 μB per formula unit, and the results here are for another, which is antiferromagnetic, with no net moment. Spins are opposed in all of the Cr–Cr pairs at 3.16 Å. The spins form alternating (001) layers, 2.6 Å apart. The moments within atomic spheres, whose radii are about 0.4 of each atom's shortest bond and so grow with it, are Cr ±2.39 μB.", "This is the lowest state found from 11 collinear starts. On the structure relaxed from parallel spins, rougher runs with fewer k-points give the states these energies in meV per Cr, by the share of Cr–Cr pairs that are opposed: parallel, 0; half at 3.17 Å and half at 5.55 Å, +0.1; this order (all at 3.17 Å and all at 5.55 Å), +0.2; half at 3.17 Å and none at 5.55 Å, +0.5. With each relaxed and with the full k-points, this state lies 0.1 meV per Cr below parallel spins. The gap depends on the order: in revPBE and on the same k-points, the other state, with a net moment of 3.0 μB per formula unit, has a gap that is 0.32 eV narrower. The list leaves out further states, from +0.6 up.", "Band gap (revPBE): 2.07 eV, direct, at the zone-boundary point k = (0, 0, 0.5). Here k is in the reciprocal axes of the conventional cell."]}, "run_times": {"this_calculation": ["revPBE single point, 9 runs: from 7 s (20 atoms, 30 k-points, spin-polarised, light settings) to 18 s (40 atoms, 16 k-points, spin-polarised, light settings) on 4 vCPUs, summing to 95 s.", "revPBE single point, 8 runs (spin-polarised): from 4 s (40 atoms, 16 k-points, light settings) to 13 s (20 atoms, 168 k-points) on 16 vCPUs, summing to 68 s.", "revPBE relaxation, 2 runs (20 atoms, spin-polarised): 8 s (45 k-points, 7 steps) and 27 s (168 k-points, 5 steps) on 16 vCPUs (AMD EPYC).", "revPBE single point with band energies, 2 runs (20 atoms, 168 k-points, spin-polarised): 29 s (bands at 36 k-points) and 39 s (bands at 106 k-points) on 16 vCPUs (Intel Xeon).", "Together these used 52 vCPU-minutes."]}}